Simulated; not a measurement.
{"formula": "Na2ZnGaF8", "space_group": "Cmmm", "property": "band gap", "method": {"name": "HSE06, without phonons or spin–orbit coupling", "program": "dft", "known_error": "We have no test on such magnets, and in our tests on 44 magnetic insulators of 3d metals HSE06 missed the measured gap by 0.7 eV on average."}, "notes": ["Whether the gap is direct is judged in the zone of the magnetic cell, which is twice as large as the crystal's primitive cell and folds its bands.", "The remaining notes are on the crystal's structure and ground state.", "r²SCAN can choose the wrong magnetic order, or give one to a crystal that really has none."], "values": {"band_gap_eV": 1.71, "gap_type": "indirect, but nearly direct", "least_direct_gap_eV": 1.72, "sizes_of_the_largest_moments_within_atomic_spheres_μB": {"Zn": 0.32, "F": 0.21}}, "structure": {"cell": {"a": 6.817, "b": 7.102, "c": 6.185}, "sites": [["Na", "4k", 0, 0, 0.2552], ["Zn", "2b", 0.5, 0, 0], ["Ga", "2c", 0.5, 0, 0.5], ["F", "4g", 0.2335, 0, 0], ["F", "4h", 0.2324, 0, 0.5], ["F", "8n", 0, 0.3229, 0.2575]], "relaxed_in": "r²SCAN", "starting_structure": "a calculated one from the Alexandria database"}, "ground_state": {"method": "r²SCAN", "program": "dft", "energy_above_hull_meV_per_atom": 50, "band_gap_eV": 0.47, "magnetic_order": "antiferromagnetic"}, "run_times": {"this_property": ["HSE06 single point with band energies (24 atoms, 30 k-points, bands at 7 k-points, spin-polarised): 79 s on 16 vCPUs (Intel Xeon)."]}}